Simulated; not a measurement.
{"formula": "Cu9O2(PO4)4(OH)2", "space_group": "P-1", "property": "magnetic ground state among collinear orders", "method": {"name": "r²SCAN", "program": "dft", "known_error": "On insulators without a U in our tests, it told rightly whether a magnet has a net moment or is an antiferromagnet in 124 of 135, missed measured ordered moments by 0.4 μB on average, and gave an order to 9 of 22 that really have none. Its competing phases and elements may have used any of our builds. Put on one zero, their energies agreed within 0.13 meV per atom in nine of ten, but about one magnetic run in fifty ended in another state."}, "notes": ["The moments are spins alone, and a site's is that within a sphere whose radius is about 0.4 of its atom's shortest bond.", "A label such as Cu1 counts that element's sites, in the structure's order."], "caution": "Some of these results are doubtful; see the notes after them.", "structure": {"cell": {"a": 5.91, "b": 8.181, "c": 8.83, "alpha": 113.6, "beta": 102.41, "gamma": 94.3}, "sites": [["Cu", "1a", 0, 0, 0], ["Cu", "2i", 0.0296, 0.3234, 0.3584], ["Cu", "2i", 0.1784, 0.3962, 0.0526], ["Cu", "2i", 0.3184, 0.2175, 0.6795], ["Cu", "2i", 0.4352, 0.1804, 0.2895], ["H", "2i", 0.1304, 0.0432, 0.3777], ["P", "2i", 0.1995, 0.7532, 0.4067], ["P", "2i", 0.3373, 0.7276, 0.9693], ["O", "2i", 0.0081, 0.8267, 0.3155], ["O", "2i", 0.0819, 0.5981, 0.437], ["O", "2i", 0.1527, 0.5672, 0.9456], ["O", "2i", 0.1648, 0.2422, 0.1665], ["O", "2i", 0.2221, 0.1687, 0.4335], ["O", "2i", 0.2733, 0.9089, 0.0763], ["O", "2i", 0.3314, 0.9059, 0.584], ["O", "2i", 0.3327, 0.7103, 0.7888], ["O", "2i", 0.3671, 0.6744, 0.296], ["O", "2i", 0.415, 0.284, 0.9364]], "relaxed_in": "r²SCAN", "starting_structure": "a measured one from the Crystallography Open Database"}, "values": {"magnetic_order": "antiferromagnetic", "kind_of_order_is_decided_in_this_method": true, "net_moment_μB_per_formula_unit": 0.0, "site_moments_μB": {"Cu1": [0.65, -0.65], "Cu2": [0.67, -0.67], "Cu3": [0.66, -0.66], "Cu4": [0.68, -0.68], "Cu5": [0.66, -0.66], "O1": [0.04, -0.04], "O2": [0.07, -0.07], "O4": [0.17, -0.17], "O5": [0.03, -0.03], "O6": [0.05, -0.05], "O7": [0.06, -0.06], "O8": [0.06, -0.06], "O9": [0.05, -0.05]}, "list_of_orders": [{"order": "spins opposed in none of the Cu2–Cu5 pairs at 2.83 Å, all of the Cu1–Cu5 pairs at 2.99 Å, none of the Cu3–Cu3 pairs at 3.02 Å and none of the Cu2–Cu5 pairs at 3.46 Å", "energy_meV_per_magnetic_atom": -22}, {"order": "the ground state's order (spins opposed in none of the Cu2–Cu5 pairs at 2.83 Å, none of the Cu1–Cu5 pairs at 2.99 Å, all of the Cu3–Cu3 pairs at 3.02 Å and none of the Cu2–Cu5 pairs at 3.46 Å)", "energy_meV_per_magnetic_atom": -22}, {"order": "spins opposed in none of the Cu2–Cu5 pairs at 2.83 Å, all of the Cu1–Cu5 pairs at 2.99 Å, all of the Cu3–Cu3 pairs at 3.02 Å and all of the Cu2–Cu5 pairs at 3.46 Å", "energy_meV_per_magnetic_atom": -22}, {"order": "spins opposed in all of the Cu2–Cu5 pairs at 2.83 Å, half of the Cu1–Cu5 pairs at 2.99 Å, all of the Cu3–Cu3 pairs at 3.02 Å and all of the Cu2–Cu5 pairs at 3.46 Å", "energy_meV_per_magnetic_atom": -16.3}, {"order": "parallel spins", "energy_meV_per_magnetic_atom": 0}]}, "ground_state": {"method": "r²SCAN", "program": "dft", "energy_above_hull_meV_per_atom": 0}, "notes_on_the_results": {"notes": ["By their coarse meshes of k-points, the list's energies can be several meV off.", "Spins are parallel out to 2.99 Å, and opposed in all of the Cu3–Cu3 pairs at 3.03 Å and in none of the Cu2–Cu2 pairs at 3.08 Å.", "This is the lowest state found from 64 collinear starts. The list's distances and energies, per Cu, are from rougher runs with fewer k-points, on the structure relaxed from parallel spins. With the two compared states relaxed and with the full k-points, this state lies 23 meV per Cu below parallel spins. The order that is lowest in the list has no final run to set against this one, so the pattern of the opposed spins is in doubt. The list leaves out further states, from −22 up.", "Without a U, the gap in r²SCAN of a compound with moments on an open d shell can be several times too narrow."]}}